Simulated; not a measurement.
{"formula": "TlPb2InBr6", "space_group": "R3", "property": "refractive index and optical absorption", "method": {"name": "r²SCAN+rVV10 by independent particles, moved to HSE06's gap, without excitons, local fields, phonons or spin–orbit coupling", "program": "dft", "known_error": "In our tests on 54 crystals with direct gaps over 1.2 eV, it missed the refractive index measured below the gap by 3% on average, while Abbe numbers were about a quarter too high, and absorption near the edge was often only half the measured."}, "notes": ["If p, d or f levels of Tl and Pb form a band edge, spin–orbit coupling mixes them, which can brighten a weak or forbidden transition, though not one that parity forbids.", "The onsets share the error of HSE06's gap. In our tests on 56 compounds of Tl, Pb or Bi, HSE06 without spin–orbit coupling missed the measured gap by 0.5 eV on average, and was usually too wide.", "If this is a halide perovskite, its gap with the coupling is far too narrow: in our tests by 0.5 eV with germanium, and in static cubic cells by 1.1 to 2.1 with tin and 1.5 with lead.", "Coordinates of k are in the reciprocal axes of the conventional cell.", "The remaining notes are on the crystal's structure and ground state.", "Without spin–orbit coupling, the gap in r²SCAN+rVV10 of a halide of Tl or Pb is typically about 10% too narrow.", "With spin–orbit coupling a gap in r²SCAN+rVV10 is usually too narrow, so it needn't be nearer the real one than the gap without."], "caution": "Some of these results are doubtful; see the notes after them.", "values": {"refractive_index_at_long_wavelengths": 2.18, "electronic_permittivity": 4.75, "refractive_index_at_589_nm": 2.3, "refractive_index_at_589_nm_by_polarisation": {"across c": 2.33, "along c": 2.25}, "birefringence_at_long_wavelengths": 0.071, "birefringence_at_589_nm": 0.083, "abbe_number": 12, "onset_of_direct_absorption_at_1_per_μm_eV": 3.49, "onset_above_band_gap_eV": 0.18, "onset_of_direct_absorption_at_10_per_μm_eV": 3.82, "direct_absorption_at_589_nm_per_μm": 0, "efficiency_of_an_ideal_solar_cell_0.5_μm_thick_by_direct_absorption_percent": 1.2}, "structure": {"cell": {"a": 8.247, "c": 18.648}, "sites": [["Tl", "3a", 0, 0, 0], ["Pb", "3a", 0, 0, 0.23], ["Pb", "3a", 0, 0, 0.7293], ["In", "3a", 0, 0, 0.5012], ["Br", "9b", 0.0777, 0.7115, 0.7977], ["Br", "9b", 0.0768, 0.3732, 0.2939]], "relaxed_in": "r²SCAN+rVV10", "starting_structure": "a calculated one from the Alexandria database"}, "ground_state": {"method": "r²SCAN+rVV10", "program": "dft", "energy_above_hull_meV_per_atom": 68, "magnetic_order": "none"}, "notes_on_the_results": {"notes": ["Every transition is moved up by 0.45 eV, which makes the least direct gap 3.49 eV, as in HSE06. The band gap in HSE06 is 3.32 eV, and without phonons nothing is absorbed between the two.", "The transition across r²SCAN+rVV10's least direct gap, at a point near k = (0.28, 0.01, 1.18), is weak: its Kane energy 2|p|²/m is 0.17 eV, as a mean over polarisations (0.19 across c and 0.14 along c). The first transition at that point whose mean Kane energy is 1 eV or more lies 0.84 eV higher.", "The polarisations' onsets lie close together: their spread, from where one reaches 1 per μm to where all do, is 0.01 eV.", "Up to 10 eV, the mean ε₂, smoothed by 0.1 eV, has peaks of 5.8 at 4.4 eV and 9.0 at 5.2 eV.", "Spin–orbit coupling, which is left out, narrows the least direct gap by 1.02 eV, and may move the onsets by as much. The Abbe number would be lower, with the edge so near to blue light. A solar cell's efficiency could be far from this one.", "The remaining notes are on the crystal's structure and ground state.", "The crystal's relaxation moved far from the starting structure."]}, "run_times": {"this_property": ["HSE06 single point with band energies (10 atoms, 3×3×3 k-mesh, bands at 6 k-points): 36 s on 16 vCPUs (Intel Xeon).", "r²SCAN+rVV10 single point with independent-particle optics (10 atoms, 4×4×4 k-mesh, 111 bands, k·p interpolation between the k-points): 61 s on 4 vCPUs (Intel Xeon).", "r²SCAN+rVV10 single point with independent-particle optics (10 atoms, 4×4×4 k-mesh, 1 k-point for the optics, 25 empty bands): 47 s on 4 vCPUs (Intel Xeon).", "Together these used 17 vCPU-minutes."]}}